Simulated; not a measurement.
{"formula": "PbCu2O2", "space_group": "C2/c", "property": "an insulator's quasiparticle gap, with spin–orbit coupling", "method": {"name": "G₀W₀ with spin–orbit coupling, starting from the crystal as relaxed in r²SCAN", "program": "dft", "run_in": "G₀W₀ with spin–orbit coupling", "as_run": ["G₀W₀ from r²SCAN, by the DFT code, on the structure that r²SCAN relaxed in the DFT code, with the screening's full dependence on frequency and without phonons. Each band edge is then moved as spin–orbit coupling moves it in r²SCAN."], "by_quantity": ["band gap, least direct gap: G₀W₀ from r²SCAN, plus r²SCAN's shift by spin–orbit coupling"], "in_general": "One step of many-body perturbation theory corrects the band edges, usually r²SCAN's. With elements beyond Ni, each then moves as spin–orbit coupling moves it in r²SCAN. Excitons and phonons are left out. On 23 heavy-atom crystals it missed measured gaps by 0.2 eV on average and 0.9 at worst, mostly too wide. Beyond those, CsF's was 0.8 too narrow. Those tests extrapolated the basis, where this calculation takes the DFT code's correction for it, and their errors needn't hold where compact d or f levels form a band edge. The DFT code calculates the quasiparticle levels, and r²SCAN's with and without the coupling. Our own scripts extrapolate the first in k-points, apply the DFT code's correction for the incomplete basis, interpolate them onto the crystal's denser bands, and add the coupling's effect.", "caveats": ["No parameter was fitted to measurement, but r²SCAN is G₀W₀'s usual start here because it came nearest to measured gaps in tests, which may have included this crystal."]}, "notes": ["G₀W₀ from r²SCAN, by the DFT code, on the structure that r²SCAN relaxed in the DFT code, with the screening's full dependence on frequency and without phonons. Each band edge is then moved as spin–orbit coupling moves it in r²SCAN."], "caution": "Some of these results are doubtful; see the notes after them.", "values": {"band_gap_by_G₀W₀_plus_r²SCAN's_shift_by_spin–orbit_coupling_in_eV": 1.43, "least_direct_gap_by_G₀W₀_plus_r²SCAN's_shift_by_spin–orbit_coupling_in_eV": 1.54, "excess_of_the_least_direct_gap_over_the_band_gap_by_G₀W₀_plus_r²SCAN's_shift_by_spin–orbit_coupling_in_eV": 0.11}, "structure": {"cell": {"a": 8.125, "b": 8.349, "c": 6.013, "beta": 132.51}, "sites": [["Pb", "4e", 0, 0.3769, 0.25], ["Cu", "4a", 0, 0, 0], ["Cu", "4c", 0.25, 0.25, 0], ["O", "8f", 0.1709, 0.1803, 0.2074]], "relaxed_in": "r²SCAN", "starting_structure": "a measured one from the Crystallography Open Database"}, "notes_on_the_results": {"notes": ["Band gap in G₀W₀, with spin–orbit coupling: 1.43 eV, indirect, from the zone-boundary point k = (0.5, 0.5, 0) to the zone-boundary point k = (0, 1, 0). The least direct gap is 1.54 eV, at the zone-boundary point k = (0, 1, 0). Here k is in the reciprocal axes of the conventional cell. Without the coupling the band gap is 1.54 eV. The steps and the error that follow are of that gap.", "In r²SCAN, G₀W₀'s two edge states lie 0.87 eV apart. The quasiparticles' weights Z are 0.68 at the top and 0.78 at the bottom.", "Convergence: 90 k-points, with the screening and the empty bands cut off at 100 eV, give an unconverged 1.03 eV between the final edge states. Extrapolating the mesh, from 48 and 90 points, changes that by −0.01 eV. The DFT code's own correction for the incomplete basis, taken from two further runs on that finer mesh, one without it and one with it and with the program's own choice of bands and screening cutoff, changes those states' separation by +0.52 eV. An edge lies between the mesh's points, where the correction is interpolated. The numerical error is about ±0.27 eV, mostly from the basis. That error's share from the basis isn't measured for this crystal, but is taken as 40% of the correction, and at least 0.25 eV.", "The compact d levels of Cu converge very slowly with the basis in GW, so where they form a band edge, the gap rests on the DFT code's correction for that basis, and may be off by a few tenths of an eV."], "on_the_method": {"caveats": ["The compact d levels of Cu converge very slowly with the basis in GW, so where they form a band edge, the gap rests on the DFT code's correction for that basis, and may be off by a few tenths of an eV.", "An edge lies between the mesh's points, where the correction is interpolated. The numerical error is about ±0.27 eV, mostly from the basis. That error's share from the basis isn't measured for this crystal, but is taken as 40% of the correction, and at least 0.25 eV."], "uncertainty_of_the_calculation": {"band gap": "0.27 eV"}}}, "run_times": {"this_calculation": ["G₀W₀@r²SCAN quasiparticle energies with their ground state, 2 runs (10 atoms, 405 bands, 100 eV screening cutoff): 62 s (48 k-points) and 2.4 min (90 k-points) on 16 vCPUs (Intel Xeon).", "G₀W₀@r²SCAN quasiparticle energies without the basis correction, with their ground state (10 atoms, 90 k-points, 405 bands, 100 eV screening cutoff): 58 s on 16 vCPUs (Intel Xeon).", "G₀W₀@r²SCAN quasiparticle energies with the basis correction, with their ground state (10 atoms, 90 k-points, 282 bands, 100 eV screening cutoff): 3.4 min on 16 vCPUs (Intel Xeon).", "r²SCAN single point with band energies (10 atoms, 144 k-points, bands at 45 k-points): 10 s on 4 vCPUs (Intel Xeon).", "r²SCAN+SOC single point with band energies (10 atoms, 5×5×5 k-mesh, with a search for the band edges over many further k-points): 9 s on 16 vCPUs (AMD EPYC).", "Together these used 2.1 vCPU-hours."]}}